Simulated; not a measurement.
{"material": "amorphous SiO₂/largely crystalline HfO₂ with an oxide layer of 50% Lu and 50% Nd", "family": "dipole layers between amorphous silica and largely crystalline hafnia", "design": {"dopant": "Lu", "codopant": "Nd", "share": 50}, "added_cations_1e14_per_cm2": {"Lu": 3.63, "Nd": 3.63}, "method": "Learned potentials made this structure. NEP89 quenched the two films, and PET-MAD relaxed them, and then, with every mass set to 25 u, melted the middle of the stack at 5000 K, held it at 3200 K for 4.5 ps, cooled it to 1400 K in 9 ps and then to 100 K, and relaxed it. r²SCAN in our DFT code at 500 eV (PAW, Γ point, dipole correction) then relaxed it for up to 12 steps, towards 0.12 eV/Å. Atoms tagged 0 stayed where the potentials put them, and those tagged 2 moved as one body. The undoped stacks' and crystalline oxides' values were calculated beforehand in our DFT code, with the same PAW files. A threshold shift is the vacuum step of a blank, which is the same stack with a layer of HfO₂, less this stack's. The learned potential is poor for open 4f shells, so it melted La in place of Nd, and only the DFT relaxation tells the two apart. There Nd is trivalent, with its 4f electrons held in the core, so their levels are left out of the gap.", "check_against_measurements": "This method missed its check: for six elements, differences between mean shifts were 0.32 V off, where 0.25 was allowed and predicting no change gives 0.44. That supports a large change's direction, and not its size. The other quantities are unchecked. No measured shift was compared for Lu. No measured shift was compared for Nd.", "limits": "There is no silicon channel, gate metal or fixed charge, and the layer was put at the interface by hand. The potentials have no explicit long-range electrostatics. PET-MAD's energies favour large dipoles more than r²SCAN's do, so it probably exaggerates differences between layers. The slab's free faces can set its gap. The melt's height is fixed by an assumed volume for each oxide, which the added thickness mostly repeats.", "note": "This is one small glass. Its step scatters from glass to glass by 0.6 to 1.2 V, depending on the layer, so only the mean of many is a prediction. A state's shares are as our DFT code divides it among the atoms, and another division would give other shares.", "caution": "Some of these results are doubtful; see the notes after them.", "zero_of_the_shifts": "The blank only adds HfO₂ to HfO₂, which should shift nothing, yet its vacuum step lies 0.26 ± 0.05 V from that of the stack with no layer, for an unknown cause. So the zero of these shifts is unsure by about that much, and those from the blank were mostly more negative than the measured ones.", "threshold_shift_of_all_cells_V": {"mean": -0.295, "standard_error": 0.064, "cells": 128, "mean_from_the_stack_with_no_layer": -0.03}, "r2SCAN": {"vacuum_step_hafnia_less_silica_eV": -1.946, "slab_gap_eV": 3.639, "highest_filled_state_shares": {"O": 0.93, "Si": 0.02, "Hf": 0.01, "Lu": 0.04, "Nd": 0.01}, "lowest_empty_state_shares": {"O": 0.41, "Si": 0.0, "Hf": 0.59, "Lu": 0.0, "Nd": 0.0}, "threshold_shift_V": 0.328, "largest_force_left_eV_per_angstrom": 0.11, "dopants": {"Lu": {"effective_coordination_number": 5.05, "oxygen_bond_angstrom": 2.2, "share_of_its_oxygens_on_Si": 0.4, "share_of_its_oxygens_on_Hf": 0.5}, "Nd": {"effective_coordination_number": 5.35, "oxygen_bond_angstrom": 2.416, "share_of_its_oxygens_on_Si": 0.53, "share_of_its_oxygens_on_Hf": 0.42}}, "Si_O_Si_bridges": 42, "oxygens_on_one_Si": 12, "O_O_bonds": 0}, "structure_from_the_learned_potentials": {"cell_angstrom": [10.5, 10.5, 30.0], "elements": "O O O O O O Si Si O Si Si O Si Si O O O Si O O O O O Si O Si O O O O O O Si O O Si Si Si O Si O O O O Si O O O Si O O Si Si Si O Si O O O Si O Si O O O Si O O O Si O O O Hf O Hf O O Hf O O O O O Hf Hf O O O O O O Hf O Hf O O O O Hf O O O O O O Hf Hf Hf Hf O O Hf O O O Hf Hf O O O Hf O O O Hf Hf Hf O Hf O O O Hf Hf O O Hf O O O O O Hf O Lu O Lu O O Lu O Nd O Nd Nd O Nd O O O O Lu O", "tags": "01001011010111000000111110000110010111011001010100001110001000111111111121122112221212221211211211112221111212112222212221212222212112111211211111111111111111111111", "positions_angstrom": [[6.141, 8.973, 7.733], [0.079, 5.624, 11.56], [9.391, 1.949, 9.493], [10.166, 5.298, 6.687], [1.023, 7.749, 10.262], [6.963, 2.756, 8.846], [8.318, 3.2, 9.638], [3.279, 7.481, 13.213], [1.742, 6.793, 5.915], [4.56, 8.92, 10.944], [8.683, 5.002, 7.293], [8.879, 0.062, 11.593], [1.462, 3.874, 15.091], [2.1, 9.052, 15.603], [5.403, 3.307, 6.888], [3.148, 7.397, 8.092], [1.824, 9.548, 8.416], [3.17, 6.574, 6.687], [3.683, 3.306, 8.866], [4.172, 9.455, 9.483], [5.242, 10.292, 11.617], [7.514, 8.561, 12.83], [10.082, 8.194, 12.386], [3.371, 3.478, 10.424], [5.085, 7.43, 10.558], [0.199, 6.823, 6.438], [8.494, 9.266, 7.009], [4.538, 7.1, 5.959], [6.724, 8.22, 5.438], [4.022, 2.08, 10.838], [2.91, 4.324, 15.694], [7.877, 6.436, 7.072], [0.592, 8.653, 9.003], [1.878, 3.663, 11.048], [10.077, 9.801, 9.487], [9.025, 0.39, 10.003], [0.618, 7.158, 11.705], [2.445, 1.126, 14.307], [7.638, 0.006, 9.248], [8.54, 3.442, 12.705], [2.939, 0.951, 12.765], [3.407, 5.007, 6.939], [8.854, 4.558, 8.867], [1.59, 4.532, 13.56], [5.357, 8.448, 6.376], [8.05, 2.39, 13.837], [4.016, 9.436, 6.718], [0.68, 8.591, 16.241], [8.147, 7.855, 6.227], [7.968, 3.675, 6.608], [6.979, 1.038, 6.9], [7.304, 10.127, 7.721], [4.416, 1.148, 12.067], [5.37, 5.813, 10.401], [1.626, 10.299, 14.684], [4.506, 4.257, 7.855], [0.11, 7.644, 7.84], [5.345, 5.358, 8.768], [8.194, 4.831, 13.476], [3.329, 9.028, 8.167], [9.567, 7.525, 5.459], [6.842, 2.643, 7.236], [7.943, 3.3, 11.197], [9.453, 1.772, 16.691], [10.146, 3.232, 12.452], [8.939, 9.334, 12.736], [4.152, 4.805, 11.013], [4.577, 6.528, 13.388], [6.573, 5.607, 11.408], [0.811, 4.278, 12.124], [9.165, 10.097, 14.142], [3.528, 8.691, 12.169], [10.428, 3.553, 24.56], [2.16, 0.876, 19.549], [3.394, 7.602, 20.371], [10.426, 10.243, 23.035], [5.177, 9.125, 22.747], [6.818, 4.963, 20.88], [4.985, 3.896, 19.979], [5.176, 6.403, 22.548], [5.177, 3.873, 22.738], [6.925, 3.554, 24.558], [3.298, 2.5, 20.175], [8.676, 9.128, 22.742], [5.221, 0.341, 20.36], [6.926, 4.992, 23.028], [10.429, 6.359, 24.5], [10.424, 1.11, 24.512], [6.259, 2.184, 20.089], [1.676, 9.123, 22.743], [1.875, 9.338, 19.051], [3.421, 4.873, 20.944], [1.676, 7.651, 24.132], [3.362, 10.33, 21.001], [3.762, 8.564, 18.241], [8.678, 3.878, 22.746], [7.144, 10.33, 20.938], [1.161, 4.509, 18.622], [8.83, 3.46, 19.301], [5.464, 7.119, 20.532], [5.184, 1.152, 22.551], [8.677, 6.406, 22.545], [3.424, 8.799, 24.562], [4.178, 0.463, 18.634], [2.728, 6.931, 17.649], [5.349, 7.557, 17.203], [7.346, 7.708, 16.992], [1.677, 2.404, 24.136], [8.652, 5.62, 20.073], [5.176, 7.652, 24.135], [4.641, 3.653, 18.057], [5.163, 5.814, 19.144], [10.429, 4.99, 23.029], [3.427, 6.357, 24.504], [1.681, 6.4, 22.546], [10.425, 8.8, 24.559], [3.426, 10.237, 23.034], [8.867, 9.087, 19.934], [6.926, 6.36, 24.503], [6.927, 8.801, 24.56], [8.678, 1.158, 22.551], [1.648, 3.919, 20.424], [1.678, 3.871, 22.742], [0.043, 9.786, 20.953], [3.428, 3.551, 24.559], [3.428, 4.989, 23.029], [8.676, 7.656, 24.13], [5.178, 2.406, 24.133], [3.429, 1.109, 24.503], [8.273, 1.87, 20.388], [1.673, 1.151, 22.554], [5.4, 8.929, 19.578], [10.352, 7.341, 19.968], [6.927, 10.244, 23.036], [0.101, 2.783, 17.908], [0.609, 2.179, 19.977], [7.737, 6.67, 15.439], [8.677, 2.405, 24.137], [1.78, 1.682, 17.73], [10.414, 4.883, 20.979], [6.931, 1.111, 24.511], [3.799, 1.476, 15.082], [7.54, 7.488, 20.249], [1.523, 8.244, 20.707], [5.664, 4.792, 15.386], [6.925, 6.591, 13.334], [8.875, 0.534, 19.193], [4.317, 5.556, 17.021], [0.239, 4.236, 16.111], [3.239, 9.58, 16.61], [9.498, 10.157, 16.262], [1.94, 6.86, 12.566], [7.802, 3.847, 15.773], [7.427, 9.508, 16.152], [6.741, 0.546, 14.402], [0.382, 6.634, 17.527], [8.524, 5.966, 18.125], [4.403, 4.099, 13.742], [9.033, 8.637, 17.988], [5.392, 2.007, 13.006], [6.359, 1.989, 16.136], [2.824, 7.92, 14.698], [4.415, 1.832, 17.01], [1.393, 2.306, 14.668]]}, "structure_after_r2SCAN": {"cell_angstrom": [10.5, 10.5, 30.0], "elements": "O O O O O O Si Si O Si Si O Si Si O O O Si O O O O O Si O Si O O O O O O Si O O Si Si Si O Si O O O O Si O O O Si O O Si Si Si O Si O O O Si O Si O O O Si O O O Si O O O Hf O Hf O O Hf O O O O O Hf Hf O O O O O O Hf O Hf O O O O Hf O O O O O O Hf Hf Hf Hf O O Hf O O O Hf Hf O O O Hf O O O Hf Hf Hf O Hf O O O Hf Hf O O Hf O O O O O Hf O Lu O Lu O O Lu O Nd O Nd Nd O Nd O O O O Lu O", "tags": "01001011010111000000111110000110010111011001010100001110001000111111111121122112221212221211211211112221111212112222212221212222212112111211211111111111111111111111", "positions_angstrom": [[6.141, 8.973, 7.733], [0.245, 5.643, 11.449], [9.391, 1.949, 9.493], [10.166, 5.298, 6.687], [1.146, 7.755, 10.188], [6.963, 2.756, 8.846], [8.32, 3.191, 9.63], [3.595, 7.328, 13.107], [1.742, 6.793, 5.915], [4.805, 8.916, 10.859], [8.683, 5.002, 7.293], [8.98, -0.009, 11.613], [1.741, 3.816, 14.864], [2.439, 8.968, 15.425], [5.403, 3.307, 6.888], [3.148, 7.397, 8.092], [1.824, 9.548, 8.416], [3.17, 6.574, 6.687], [3.683, 3.306, 8.866], [4.172, 9.455, 9.483], [5.559, 10.308, 11.348], [7.82, 8.453, 12.853], [10.443, 8.166, 12.409], [3.556, 3.565, 10.442], [5.364, 7.47, 10.41], [0.199, 6.823, 6.438], [8.494, 9.266, 7.009], [4.538, 7.1, 5.959], [6.724, 8.22, 5.438], [4.465, 2.364, 10.984], [3.219, 4.278, 15.372], [7.877, 6.436, 7.072], [0.592, 8.653, 9.003], [2.08, 3.63, 11.084], [10.077, 9.801, 9.487], [9.034, 0.384, 10.011], [0.898, 7.12, 11.625], [2.754, 1.091, 14.074], [7.638, 0.006, 9.248], [8.742, 3.297, 12.606], [3.316, 0.837, 12.568], [3.407, 5.007, 6.939], [8.854, 4.558, 8.867], [1.498, 4.676, 13.504], [5.357, 8.448, 6.376], [8.451, 2.2, 13.758], [4.016, 9.436, 6.718], [1.075, 8.542, 16.186], [8.147, 7.855, 6.227], [7.968, 3.675, 6.608], [6.979, 1.038, 6.9], [7.304, 10.127, 7.721], [4.809, 1.125, 11.949], [5.521, 5.84, 10.36], [2.005, 10.253, 14.54], [4.506, 4.257, 7.855], [0.11, 7.644, 7.84], [5.345, 5.358, 8.768], [8.418, 4.649, 13.429], [3.329, 9.028, 8.167], [9.567, 7.525, 5.459], [6.842, 2.643, 7.236], [7.934, 3.194, 11.2], [9.878, 1.639, 16.524], [10.296, 3.165, 12.153], [9.244, 9.232, 12.717], [4.258, 4.936, 11.001], [4.856, 6.352, 13.372], [6.749, 5.565, 11.325], [0.924, 4.284, 12.025], [9.498, 9.986, 14.127], [4.034, 8.642, 12.264], [11.111, 3.12, 24.264], [2.714, 0.548, 19.394], [4.048, 7.242, 20.086], [11.109, 9.81, 22.739], [5.86, 8.692, 22.452], [7.461, 4.502, 20.592], [5.639, 3.485, 19.667], [5.859, 5.97, 22.253], [5.86, 3.44, 22.443], [7.608, 3.121, 24.262], [3.93, 2.114, 19.952], [9.359, 8.695, 22.446], [5.87, -0.088, 20.026], [7.61, 4.559, 22.733], [11.112, 5.926, 24.204], [11.107, 0.677, 24.216], [6.905, 1.748, 19.756], [2.359, 8.69, 22.447], [2.467, 9.039, 18.824], [4.138, 4.512, 20.648], [2.359, 7.218, 23.836], [4.042, 9.919, 20.724], [4.29, 8.308, 17.916], [9.36, 3.445, 22.45], [7.83, 9.902, 20.63], [1.81, 4.208, 18.361], [9.465, 3.027, 19.107], [6.064, 6.714, 20.219], [5.867, 0.719, 22.255], [9.36, 5.972, 22.25], [4.107, 8.366, 24.266], [4.744, 0.058, 18.382], [3.146, 6.699, 17.479], [5.686, 7.246, 16.826], [7.681, 7.536, 16.821], [2.36, 1.971, 23.841], [9.292, 5.178, 19.814], [5.859, 7.219, 23.839], [5.044, 3.304, 17.806], [5.869, 5.427, 18.799], [11.112, 4.557, 22.733], [4.11, 5.923, 24.208], [2.364, 5.967, 22.25], [11.108, 8.367, 24.263], [4.11, 9.804, 22.738], [9.482, 8.642, 19.703], [7.609, 5.927, 24.207], [7.61, 8.368, 24.265], [9.361, 0.725, 22.255], [2.324, 3.596, 20.13], [2.362, 3.438, 22.446], [0.691, 9.406, 20.682], [4.111, 3.118, 24.263], [4.111, 4.556, 22.733], [9.359, 7.222, 23.835], [5.861, 1.973, 23.837], [4.112, 0.676, 24.208], [8.927, 1.401, 20.1], [2.356, 0.718, 22.258], [6.07, 8.515, 19.194], [10.977, 6.986, 19.634], [7.61, 9.81, 22.74], [0.647, 2.548, 17.708], [1.212, 1.882, 19.818], [8.171, 6.548, 15.305], [9.36, 1.972, 23.842], [2.284, 1.34, 17.565], [11.09, 4.522, 20.703], [7.614, 0.678, 24.215], [4.036, 1.602, 14.884], [8.156, 7.059, 20.021], [2.171, 7.858, 20.388], [6.086, 4.539, 15.23], [7.199, 6.435, 13.288], [9.56, 0.099, 18.85], [4.7, 5.252, 16.806], [0.615, 4.052, 16.019], [3.723, 9.402, 16.313], [9.831, 9.986, 16.294], [2.344, 6.788, 12.237], [8.213, 3.544, 15.665], [7.731, 9.354, 16.114], [7.208, 0.34, 14.226], [0.823, 6.392, 17.232], [9.206, 5.44, 17.899], [4.802, 3.875, 13.61], [9.458, 8.2, 17.764], [5.816, 1.786, 13.0], [6.769, 1.697, 15.986], [2.926, 7.724, 14.52], [4.829, 1.474, 16.78], [1.684, 2.294, 14.279]]}, "notes_on_the_results": {"known_limit": "Where our DFT code holds a lanthanide's 4f shell in the core, it uses pslibrary's PAW files with an added f projector. That projector was set by agreement with VASP, so a repeat in VASP isn't wholly independent. "}, "run_times": ["melt and quench of 2 cells with the learned potential PET-MAD, 64 runs (164 atoms): 2,451 to 6,297 s each on 4 vCPUs (AMD EPYC, Intel Xeon).", "r²SCAN relaxation in our DFT code, 128 runs (164 atoms): 128 to 1,250 s each on 16 vCPUs (AMD EPYC, Intel Xeon).", "HSE06 single point in our DFT code, 4 runs (164 atoms): 422 to 1,020 s each on 16 vCPUs (AMD EPYC, Intel Xeon)."]}